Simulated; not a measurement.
{"formula": "ZnAs", "space_group": "Imm2", "property": "electric field gradients and quadrupole couplings", "method": {"name": "r²SCAN", "program": "dft", "known_error": "In our tests on 74 crystals, 83 quadrupole couplings of various elements lay typically 10% from the measured ones, and within 25% four times in five, though small ones can be far off."}, "notes": ["The gradients are for atoms at rest. Vzz is the tensor's principal value of largest size. A coupling is the size of eQVzz/h, for the isotope's tabulated quadrupole moment Q (Stone, IAEA, INDC(NDS)-0833, 2021)."], "caution": "Some of these results are doubtful; see the notes after them.", "structure": {"cell": {"a": 2.93, "b": 4.152, "c": 6.691}, "sites": [["Zn", "2a", 0, 0, 0], ["As", "2b", 0, 0.5, 0.1904]], "relaxed_in": "r²SCAN", "starting_structure": "a calculated one from the Alexandria database"}, "values": {"sites": {"Zn": {"Vzz_1e21_V_per_m2": 5.48, "asymmetry": 0.24, "isotope": "67Zn", "quadrupole_coupling_size_MHz": 16.2, "highest_NQR_line_MHz": 4.79}, "As": {"Vzz_1e21_V_per_m2": 25.3, "asymmetry": 0.1, "Vzz_axis": "along a", "isotope": "75As", "quadrupole_coupling_size_MHz": 190, "highest_NQR_line_MHz": 95.3}}}, "ground_state": {"method": "r²SCAN", "program": "dft", "energy_above_hull_meV_per_atom": 88, "magnetic_order": "none"}, "notes_on_the_results": {"notes": ["By Löwdin's projections, As's p orbital along the axis of Vzz holds 1.07 electrons, and the two across it 1.54 each on average. These counts move charge from anions to cations, so they compare only between sites with like neighbours, and to about 0.03 electron. In our tests such counts followed large changes of a gradient, but not always those of about 10%.", "At Zn, a coarser mesh of k-points may change the gradient by up to a quarter, or by 0.04 × 10²¹ V/m² where it is small.", "The remaining notes are on the crystal's structure and ground state.", "Another structure of this formula, a measured one (COD 4340532) in space group Pbca, lies 65 meV per atom below the crystal."]}, "run_times": {"this_property": ["r²SCAN single point with electric field gradients (2 atoms, 29,160 k-points): 34 s on 16 vCPUs (Intel Xeon).", "r²SCAN single point with electric field gradients (2 atoms, 9,408 k-points): 37 s on 4 vCPUs (Intel Xeon).", "r²SCAN single point (2 atoms, 6,144 k-points): 31 s on 4 vCPUs (Intel Xeon).", "Together these used 14 vCPU-minutes."]}}